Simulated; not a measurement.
{"formula": "C15H10Br2N2O2", "space_group": "P-1", "property": "effective masses", "method": {"name": "r²SCAN+rVV10 without spin–orbit coupling or phonons, as the bare bands' conductivity masses, averaged over each edge's carriers at 300 K", "program": "The DFT code and BoltzTraP2 26.3.1"}, "notes": ["A carrier's mass is the harmonic mean over directions.", "The distance to the next band is the least at one k-point, among the states within 0.1 eV of the edge.", "A density-of-states mass gives the effective density of states at 300 K, and can lie under the conductivity mass where a band isn't parabolic.", "Values are capped at 50 mₑ. A heavier mass is only rough, and the interpolation's noise can make it far too light.", "Coordinates of k are in the reciprocal axes of the conventional cell.", "The remaining notes are on the crystal's structure and ground state.", "In a crystal of molecules, the gap in r²SCAN+rVV10 was typically 35 to 45% narrower than by G₀W₀ in our tests."], "structure": {"cell": {"a": 6.919, "b": 9.922, "c": 10.601, "alpha": 83.06, "beta": 77.84, "gamma": 78.03}, "sites": [["C", "2i", 0.0509, 0.3393, 0.1589], ["C", "2i", 0.1609, 0.596, 0.7847], ["C", "2i", 0.1447, 0.1809, 0.0114], ["C", "2i", 0.1622, 0.1793, 0.7754], ["C", "2i", 0.1705, 0.1142, 0.1281], ["C", "2i", 0.195, 0.1136, 0.8962], ["C", "2i", 0.2158, 0.1005, 0.6714], ["C", "2i", 0.2092, 0.4209, 0.1644], ["C", "2i", 0.2537, 0.9725, 0.1426], ["C", "2i", 0.2808, 0.9696, 0.9046], ["C", "2i", 0.2826, 0.9006, 0.262], ["C", "2i", 0.3035, 0.9598, 0.6867], ["C", "2i", 0.3102, 0.8987, 0.0287], ["C", "2i", 0.365, 0.7626, 0.2616], ["C", "2i", 0.418, 0.697, 0.1457], ["H", "2i", 0.0943, 0.2878, 0.7664], ["H", "2i", 0.1725, 0.5838, 0.6823], ["H", "2i", 0.181, 0.519, 0.1065], ["H", "2i", 0.1966, 0.494, 0.835], ["H", "2i", 0.2017, 0.4412, 0.2646], ["H", "2i", 0.2656, 0.6603, 0.796], ["H", "2i", 0.2402, 0.9539, 0.3498], ["H", "2i", 0.3467, 0.8978, 0.6039], ["H", "2i", 0.3586, 0.3629, 0.1266], ["H", "2i", 0.4841, 0.5878, 0.1461], ["O", "2i", 0.0616, 0.3159, 0.0231], ["O", "2i", 0.1017, 0.2013, 0.2236], ["N", "2i", 0.3348, 0.8972, 0.7994], ["N", "2i", 0.3903, 0.7631, 0.0336], ["Br", "2i", 0.1679, 0.1754, 0.5058], ["Br", "2i", 0.4114, 0.6562, 0.4168]], "relaxed_in": "r²SCAN+rVV10", "starting_structure": "a measured one from the Crystallography Open Database"}, "values": {"electron_mass_mₑ": 15, "electron_masses_by_direction_mₑ": {"at 19° from [101]": 8.1, "at 9° from [10−1]": 15, "at 9° from the normal to the ac plane": "over 50"}, "electron_density_of_states_mass_mₑ": 11, "effective_density_of_conduction_states_at_300_K_per_cm3": 9e+20, "conduction_bottom_at": "near k = (0.17, 0, −0.19)", "distance_to_the_next_conduction_band_eV": 0.0, "hole_mass_mₑ": 9.6, "hole_masses_by_direction_mₑ": {"at 4° from a": 4.0, "at 6° from the normal to the ac plane": 16, "normal to the ab plane": "over 50"}, "hole_density_of_states_mass_mₑ": 7.6, "effective_density_of_valence_states_at_300_K_per_cm3": 5.3e+20, "valence_top_at": "zone-boundary point k = (0, 0.5, 0.5)", "distance_to_the_next_valence_band_eV": 0.14}, "ground_state": {"method": "r²SCAN+rVV10", "program": "dft", "energy_above_hull_meV_per_atom": 321, "magnetic_order": "none"}, "notes_on_the_results": {"notes": ["The conduction band comes within 0.02 eV of its bottom at a point near k = (−0.05, 0.44, 0.25) too.", "Electrons, whose edge lies at a point near k = (0.17, 0, −0.19): 8.13 mₑ at 19° from [101], 15.1 at 9° from [10−1] and 98 at 9° from the normal to the ac plane, with a harmonic mean of 15.0. Their band comes within 0.02 eV of that edge at a point near k = (−0.05, 0.44, 0.25), where the gap counts as direct. Their density-of-states mass, with all bands and valleys, is 10.9 mₑ. At the edge's own wavevector, the next band lies 0.14 eV higher. Among the states within 0.1 eV of the edge, that vertical distance falls to zero.", "The valence band comes within 0.02 eV of its top at a point near k = (−0.05, 0.44, 0.25) too.", "Holes, whose edge lies at the zone-boundary point k = (0, 0.5, 0.5): 4.05 mₑ at 4° from a, 15.8 at 6° from the normal to the ac plane and 350 normal to the ab plane, with a harmonic mean of 9.58. Their band comes within 0.02 eV of that edge at a point near k = (−0.05, 0.44, 0.25), where the gap counts as direct. Their density-of-states mass, with all bands and valleys, is 7.61 mₑ. At the edge's own wavevector, the next band lies 0.27 eV lower. Among the states within 0.1 eV of the edge, that vertical distance falls to about 0.14 eV."], "on_the_method": {"known_error": "We have no test on crystals of molecules or on bands as narrow as its electrons' and holes', whose masses depend strongly on the functional, and whose real carriers often hop as small polarons."}}, "run_times": {"this_property": ["r²SCAN+rVV10 single point with band energies, 5 runs (62 atoms, 18 k-points): from 7 s (bands at 2 k-points) to 97 s (bands at 320 k-points) on 16 vCPUs, summing to 4.3 min.", "BoltzTraP2, band interpolation and Boltzmann transport (62 atoms, 6 bands, 269 irreducible k-points): 4 s on 4 vCPUs (AMD EPYC).", "Together these used 69 vCPU-minutes."]}}